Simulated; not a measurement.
{"formula": "TlZrS2Cl", "space_group": "P2_1/m", "property": "electric field gradients and quadrupole couplings", "method": {"name": "r²SCAN+rVV10", "program": "dft", "known_error": "In our tests on 74 crystals, 83 quadrupole couplings of various elements lay typically 10% from the measured ones, and within 25% four times in five, though small ones can be far off."}, "notes": ["The gradients are for atoms at rest. Vzz is the tensor's principal value of largest size. A coupling is the size of eQVzz/h, for the isotope's tabulated quadrupole moment Q (Stone, IAEA, INDC(NDS)-0833, 2021). A site's number counts its element's sites in the structure's order.", "Spin–orbit coupling is left out, which can move the gradients at and beside Tl. In our tests it moved some heavy elements' by next to nothing, and Bi's in Bi₂Se₃ by over half.", "We haven't compared a gradient at Tl with measurement, so the known error doesn't cover it.", "The remaining notes are on the crystal's structure and ground state.", "The gap in r²SCAN+rVV10 is typically 20 to 30% too narrow, by our tests."], "caution": "Some of these results are doubtful; see the notes after them.", "values": {"sites": {"Tl": {"Vzz_1e21_V_per_m2": -3.49, "asymmetry": 0.91}, "Zr": {"Vzz_1e21_V_per_m2": 1.05, "asymmetry": 0.54, "isotope": "91Zr", "quadrupole_coupling_size_MHz": 4.47, "highest_NQR_line_MHz": 1.27}, "S1": {"Vzz_1e21_V_per_m2": 1.49, "asymmetry": 0.75, "isotope": "33S", "quadrupole_coupling_size_MHz": 2.51, "highest_NQR_line_MHz": 1.36}, "S2": {"Vzz_1e21_V_per_m2": -1.8, "asymmetry": 0.0, "isotope": "33S", "quadrupole_coupling_size_MHz": 3.02, "highest_NQR_line_MHz": 1.51}, "Cl": {"Vzz_1e21_V_per_m2": 6.44, "asymmetry": 0.11, "Vzz_axis": "towards a neighbouring Zr", "isotope": "35Cl", "quadrupole_coupling_size_MHz": 12.7, "highest_NQR_line_MHz": 6.37}}}, "structure": {"cell": {"a": 8.353, "b": 3.716, "c": 8.803, "beta": 107.76}, "sites": [["Tl", "2e", 0.1986, 0.25, 0.2618], ["Zr", "2e", 0.6845, 0.25, 0.1467], ["S", "2e", 0.1239, 0.25, 0.8834], ["S", "2e", 0.5324, 0.25, 0.8421], ["Cl", "2e", 0.7876, 0.25, 0.4401]], "relaxed_in": "r²SCAN+rVV10", "starting_structure": "a calculated one from the Alexandria database"}, "ground_state": {"method": "r²SCAN+rVV10", "program": "dft", "energy_above_hull_meV_per_atom": 5, "magnetic_order": "none"}, "notes_on_the_results": {"notes": ["By Löwdin's projections, Cl's p orbital along the axis of Vzz holds 1.71 electrons, and the two across it 1.85 each on average. These counts move charge from anions to cations, so they compare only between sites with like neighbours, and to about 0.03 electron. In our tests an imbalance of under 0.2 electron followed the gradient poorly.", "Where the asymmetry is near 1, Vzz's sign and axis say little."]}, "run_times": {"this_property": ["r²SCAN+rVV10 single point with electric field gradients (10 atoms, 150 k-points): 13 s on 16 vCPUs (Intel Xeon).", "r²SCAN+rVV10 single point (10 atoms, 150 k-points): 11 s on 16 vCPUs (Intel Xeon).", "Together these used 6.4 vCPU-minutes."]}}